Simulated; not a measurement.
{"film": "amorphous Ga–Zn oxide (Ga:Zn = 2:1)", "defect": "one H in an oxygen vacancy", "method": "Plane-wave PAW DFT in VASP 6.6.1, with the potentials In_d, Ga_d_GW, Zn, O and H, at 450 eV, in a periodic amorphous cell of about 72 metal atoms, made self-consistent at the one k-point (¼, ¼, ¼). Each run begins with a rough one in PBEsol, which in a charged cell gives a BRMIX warning, as it starts from neutral atoms. Every run is a single point at a structure that r²SCAN relaxed in our DFT code, in a cell that a learned potential had quenched. A defect's structure is a minimum from a search about one site. It needn't be the lowest there, nor its charge the stable one. The cell has one defect for about 100 O, and a uniform background cancels any charge. Its O are matched to the perfect film's by the least movement, which also names any vacant site, and a distance from the defect is from the nearest of that site and its H. r²SCAN and LAK are meta-GGAs, and HSE06 is a screened hybrid. A shift is a core electron's binding energy, as XPS sees it, less its element's mean in the perfect cell. An initial-state shift has no hole, and is that of the depth of r²SCAN's 1s level, for the metals too. A shift with the hole comes from the cost in total energy of taking an electron from one atom's O 1s, In 3d, Ga 2p or Zn 2p shell and out of the cell, while the valence electrons relax, without spin, and the atoms and the other core electrons are held. That cost less the 1s level's depth is set against its mean over eight O, or two atoms of that metal, drawn at random from the perfect cell, and the difference is added to the initial-state shift. A defect's cell is aligned with the perfect one on the levels of the half of the atoms that lie furthest from the defect. The atoms described are any hydroxyl's O, the nearest metal to any H on metal and, where electrons are trapped, the nearby metal or pair of metals whose spheres gain most s electrons in r²SCAN. Beside an H, those must also match the metals that hold the electrons in our DFT code. If that leaves no O or no metal, the most changed one is added, which is that within 4 Å whose 1s level the defect moves most, up or down. In, Ga and Zn count as bonded to O within 2.65, 2.35 and 2.5 Å, and to H within 2.45, 2.2 and 2.25, and H to O within 1.3.", "film's_making": "The film is modelled by 8 cubic, periodic and stoichiometric cells of 168 atoms, with no surface and no hydrogen of their own. A learned potential cooled each from a melt, at 10 K/ps from 1,900 to 700 K, at no pressure. r²SCAN relaxed the cells to zero pressure, though a cube keeps a shear stress of about 1 GPa, and aged them: it put a vacancy (neutral, and +2) or a proton at each O, or a hydride beside each metal atom, relaxed, undid that and relaxed again, and kept any form that was over 0.04 eV lower with no O–O or metal–metal bond. A wider search can still find lower ones. A sputtered or ALD film isn't made so, and its structure may differ.", "known_errors": "An initial-state shift can have the wrong sign beside a defect: in our first 450 or so defects, r²SCAN's hole added 0.4 to 1.0 eV at a hydroxyl, and took 0.3 to 1.0 eV from a metal with trapped electrons, 0.2 ± 0.1 from a hydride's metal and 0.1 ± 0.2 from an O beside a vacancy. Beside a charged defect that was alone, with no free carriers, the shifts would be roughly 0.2 eV higher for each positive charge and lower for each negative one, which can be 100% of them, and that isn't added. The few drawn atoms leave the zero of the shifts with a hole unsure by about 0.04 eV, or 8% of a shift of 0.5 eV. In five defects' cells, a cutoff of 600 eV or four k-points moved r²SCAN's shifts by at most 0.01 eV, or 2% of their mean size. Between gases, such shifts were within about 5% of those of PySCF with all electrons, though each metal had only two or three gases. No larger cell was tried, and no second code has repeated a film.", "lab_check": "Against hydroxyls' measured O 1s shifts in eight crystalline hydroxides and oxyhydroxides, r²SCAN's were 14% (0.16 eV) off on average, mostly too small, which passes our bar of 25%. LAK's and HSE06's were 12% off. In amorphous InGaZnO₄, ZnGa₂O₄ and ZnAl₂O₄, seven separations of O 1s from a metal's line, less the same in that metal's own oxide, were 92% (0.23 eV) off in r²SCAN, which misses that bar, though the sources themselves scatter by 0.1 to 0.3 eV. The shifts of metal–metal bonds in GaSe and InSe had the right sign and were 33% too small, but are too few for a test. No shift at a vacancy or a hydride was checked.", "series": "XPS shifts: single H atoms in oxygen vacancies in amorphous Ga–Zn oxide (Ga:Zn = 2:1)", "cell": {"name": "cell 5, site 152", "atoms_with_no_defect": "Ga48 Zn24 O96", "side_Å": 12.79, "film's_density_g/cm³": 5.08}, "charge": "+1", "hydrogen_is": "H on metal", "metals_about_the_vacant_site_in_the_perfect_film": "Ga2Zn", "atoms_within_4_Å_of_the_defect_or_described_below,_by_their_numbers_in_this_cell,_xyz_in_Å": "the vacant site: 0.28 0.10 -0.09; H 167: 0.00 0.00 0.00; Ga 10: 1.14 -0.40 1.18; Zn 48: -1.38 0.81 0.37; O 81: 2.26 0.17 -0.47; Ga 12: 1.24 0.97 -1.79; O 144: 0.53 2.40 -0.99; O 113: -0.26 -1.50 2.00; O 164: -2.58 -0.88 0.06; O 89: -1.18 1.68 2.11; O 86: 0.32 0.01 -3.08; O 128: 1.41 0.77 2.64; O 131: -2.23 2.12 -0.81; O 124: 2.31 -1.72 1.67; Zn 49: 0.72 2.53 2.23; Zn 65: -2.14 -1.62 2.22; Zn 58: -1.53 -0.59 -3.28; O 151: 2.36 2.90 1.11; Ga 32: 3.88 -0.60 -0.83; Ga 0: -1.03 3.39 -1.50; Ga 30: 0.91 -2.82 2.57", "atoms": [{"line": "O 1s of atom 113", "is": "the most changed O within 4 Å", "neighbours_(and_how_many_O_each_metal_has)": "Ga at 1.85 Å (5 O), Zn at 1.89 Å (4 O), Ga at 1.97 Å (4 O)", "from_the_defect_Å": 2.52, "in_the_perfect_film": "Ga at 1.88 Å (4 O), Ga at 1.88 Å (5 O), Zn at 1.90 Å (4 O)", "moved_from_there_Å": 0.17, "initial-state_shift_in_r²SCAN_eV": -0.71, "of_which_the_change_from_the_perfect_film_eV": -0.4, "shift_with_the_hole_eV": {"r²SCAN": -0.85, "LAK": -0.86, "HSE06": -0.89}}, {"line": "Zn 2p of atom 48", "is": "the nearest metal to an H on metal", "neighbours": "O at 1.95, 1.96 and 2.10 Å; H at 1.64 Å; nearest metal Ga at 2.91 Å", "from_the_defect_Å": 1.64, "in_the_perfect_film": "O at 1.94, 1.95, 1.96 and 2.03 Å; nearest metal Zn at 2.90 Å", "moved_from_there_Å": 0.12, "initial-state_shift_in_r²SCAN_eV": 0.34, "of_which_the_change_from_the_perfect_film_eV": 0.44, "shift_with_the_hole_eV": {"r²SCAN": -0.03, "LAK": -0.01, "HSE06": -0.05}}], "other_atoms_within_4_Å": {"columns": "the atom (and its neighbours), its distance from the defect in Å, its initial-state shift in r²SCAN, and the change in that from the perfect film, in eV", "rows": ["Ga 10 (4 O and 1 H, was 4 O) 1.62 -0.18 0.11", "O 81 (Ga3, was Ga2Zn) 2.02 0.05 0.05", "Ga 12 (4 O) 2.13 -0.22 0.08", "O 144 (Ga3, was Ga4) 2.48 -0.73 -0.38", "O 164 (Ga2Zn2) 2.73 0.06 -0.27", "O 89 (GaZn2) 2.94 -0.51 -0.12", "O 86 (Ga2Zn) 2.99 0.22 -0.12", "O 128 (Ga2Zn) 3.03 -0.32 -0.28", "O 131 (GaZn2) 3.18 -0.32 -0.18", "O 124 (Ga3) 3.25 -1.04 -0.36", "Zn 49 (4 O) 3.39 -0.12 -0.15", "Zn 65 (4 O) 3.48 0.29 -0.27", "Zn 58 (4 O) 3.66 -0.21 -0.20", "O 151 (GaZn2) 3.69 -0.60 -0.36", "Ga 32 (4 O) 3.74 -0.21 -0.29", "Ga 0 (5 O) 3.81 -0.12 -0.28", "Ga 30 (5 O) 3.92 -0.49 -0.32"]}, "initial-state_shifts_in_r²SCAN_of_the_cell's_95_O": {"mean_change_from_the_perfect_film_of_the_10_within_4_Å_eV": -0.24, "greatest_eV": {"here": 0.73, "at_the_same_sites_in_the_perfect_film": 0.9}, "number_over_+0.8_eV": {"here": 0, "at_the_same_sites_in_the_perfect_film": 1}}, "rough_addition_to_the_shifts_beside_the_defect_if_it_were_alone,_with_no_background_or_free_carriers,_as_a_point_charge_in_the_film's_calculated_static_permittivity_eV": 0.25, "mean_seconds_for_one_hole_on_16_vCPUs,_with_the_last_two_starting_from_r²SCAN's_orbitals": {"the start in PBEsol": 388, "r²SCAN": 498, "LAK": 496, "HSE06": 3821}, "run_times": ["r²SCAN ground state, with core levels and field gradients, in VASP, 2 runs (168 atoms): 681 to 892 s each on 16 vCPUs (AMD EPYC).", "single points with a core hole in r²SCAN, then LAK, then HSE06, in VASP, 2 runs (168 atoms): 5,175 to 5,237 s each on 16 vCPUs (AMD EPYC).", "LAK ground state, with core levels and field gradients, in VASP (168 atoms): 455 s on 16 vCPUs (Intel Xeon).", "HSE06 ground state, with core levels and field gradients, in VASP (168 atoms): 4,099 s on 16 vCPUs (AMD EPYC)."]}